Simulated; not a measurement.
{"compound": "C4H14N2Si2", "formula": "C4H14N2Si2", "g_per_mol": 146.3, "smiles": "CN(C)N1[SiH2]CC[SiH2]1", "crystal": "The start is a measured structure (at 113 K, Norbert W. Mitzel et al., 1997, doi:10.1021/ic9703179; COD 4323595). As it's used here, it's in P2_1/c and is made of molecules, with 4 C4H14N2Si2 in a primitive cell.", "method": "Plane-wave PAW DFT in VASP 6.6.1, at 520 eV, without spin–orbit coupling. rev-vdW-DF2 relaxed the crystal, with its cell and in its starting symmetry unless a mode at Γ proved clearly unstable, and the free molecule. r²SCAN-D4, r²SCAN+rVV10 and, in all but the dearest crystals, PBE0-D4 are single points on those structures. The compound is taken to stay this crystal and to evaporate whole: melting, other crystal forms, the loss of a ligand and decomposition weren't calculated, so a value doesn't show that it can be sublimed. Each molecule is in a cube that keeps it over 9 Å from its images, with a dipole correction. The crystal's k-mesh is 2×2×2 for its energies, in a primitive cell of 8.5×9.8×10.0 Å. PBE0's exact exchange is cut off at 7 Å in both phases. No larger or smaller molecule was tried in the vapour. Every method shares rev-vdW-DF2's harmonic vibrations. The crystal has no thermal expansion or disorder, which overstates the entropy of sublimation and the pressure. The gas is ideal, with one conformer and any mirror image. Above its melting point the real pressure is the liquid's, which is lower. The vibrations come from finite differences, of 0.015 Å in the gas and 0.015 Å in the crystal, in a cell of 176 atoms at one k-point, with Phonopy and no dipole–dipole correction. Imaginary modes count as real, and none as under 8 cm⁻¹. By our own approximation, each group that can turn has a weak further spring, so that its entropy tends to a free rotor's and doesn't grow without limit.", "known_errors": ["In a check against measurements, rev-vdW-DF2 met our marks for enthalpies and temperatures, but missed our mark for changes between like compounds. They're mostly halides, carbonyls, cyclopentadienyls and β-diketonates, with no amide or alkoxide. Some vibrations, single points and gases' shapes were redone after its first scores.", "On 69 measured crystals the enthalpy's mean error was 13% in rev-vdW-DF2, 13% in r²SCAN-D4, 19% in r²SCAN+rVV10 and 11% in PBE0-D4, with biases of +8%, +3%, +17% and +3%. Part of that is the measurements', as two of one compound differ by 13% on average, in the 39 that have several. In rev-vdW-DF2 the change between 92 like pairs was off by 14 kJ/mol (81% of its mean size), with the right sign in 40 of the 53 changes of 10 kJ/mol or more.", "On 29, the kelvins at which a measured pressure is reached were off by 8%, 12%, 8% and 12%, in that order of methods, and the pressures by a mean 1.0, 1.6, 1.0 and 1.7 powers of ten. For the 16 metal-organics, hypothetical packings included, log10 of the calculated pressure over the measured one averaged +1.2, +1.9, +0.1 and +2.4, and 9 M(acac)3's entropies of sublimation were 12 to 20% too high, which r²SCAN+rVV10's high enthalpies offset.", "Hypothetical packings were off by 24% in 25 enthalpies and 15% in 6 temperatures, in rev-vdW-DF2. The worst temperature, ZrBr4's, was off by -44%.", "A second DFT program, our DFT code, repeated 44 early crystals' static energies on the same structures. It differed by a mean 1.5% in r²SCAN+rVV10, but was always lower in rev-vdW-DF2: by 4 to 7% for compounds with carbon, and by up to 18% for halides.", "In small crystals, 680 eV (six tested) or finer grids (five) moved the static energies by 0.6% at most. Another 3 Å on the least vacuum and the mesh's least repeat (eleven) moved them by up to 0.3%, or 2% in SbI3. A larger cell for the vibrations moved six crystals' entropies by up to 1.6%, and their lowest optical modes by up to 7%, but in 39 whose first cell had forces of over 0.04 eV/Å it moved the entropy by up to 6%, and in 17 of those a low mode by 10 to 58%. ", "For a random 30 early molecules of over 35 atoms, a longer search of the gas's shapes, from another seed, gained at most 0.6 kJ/mol (0.3% of the static energy). "], "spin": {"net_unpaired_electrons": "0", "about": "No other spin of the crystal's own molecule was calculated."}, "sublimation": [{"change": "C4H14N2Si2, crystal → C4H14N2Si2, gas", "static_energy_kJ_per_mol": {"rev-vdW-DF2": 76.6, "r²SCAN-D4": 68.8, "r²SCAN+rVV10": 76.1, "PBE0-D4": 69.3, "range": "7.8 kJ/mol, 11% of their mean size"}, "enthalpy_at_298_K_kJ_per_mol": {"rev-vdW-DF2": 71.9, "r²SCAN-D4": 64.1, "r²SCAN+rVV10": 71.4, "PBE0-D4": 64.6, "range": "7.8 kJ/mol, 11% of their mean size"}, "entropy_at_298_K_and_1_bar_J_per_mol_K": 204, "zero_point_change_kJ_per_mol": -3.1}], "vapour_pressure_over_the_crystal": {"°C": [-50, 0, 25, 50], "log10_Pa": {"r²SCAN-D4": [0.6, 3.4, 4.5, 5.3], "r²SCAN+rVV10": [-1.1, 2.0, 3.2], "PBE0-D4": [0.5, 3.3, 4.4, 5.2]}, "K_at_which_it_is_133_Pa_(1_Torr)": {"rev-vdW-DF2": 277, "r²SCAN-D4": 247, "r²SCAN+rVV10": 275, "PBE0-D4": 249, "range": "30 K, 11% of their mean size"}}, "parts_of_the_first_static_energy_kJ_per_mol": {"parting_the_rigid_molecules_in_rev-vdW-DF2": 77.5, "their_relaxing_in_the_gas_in_rev-vdW-DF2": -0.9, "the_D4_term_of_r²SCAN-D4": 43.2, "the_D4_term_of_PBE0-D4": 74.3}, "in_rev-vdW-DF2": {"mean_bonds_Å": {"measured": {"Si–N": 1.731, "Si–C": 1.874}, "relaxed_crystal": {"Si–N": 1.751, "Si–C": 1.891}, "gas": {"Si–N": 1.75, "Si–C": 1.89}}, "crystal": {"density_g_per_cm3": 1.18, "short_contacts_between_molecules_Å": {"Si···H": 3.01, "Si···N": 3.59, "H···H": 2.24}, "lowest_optical_modes_at_Γ_cm-1": "38 48 48 52 61 62 64 66 70 74 75 76", "space_group": "P2_1/c", "hall_symbol": "-P 2ybc", "cell_Å_and_degrees": [9.952, 8.507, 9.773, 90.0, 95.245, 90.0], "fractional_sites": "Si 0.0974 0.2099 0.2918; Si 0.3742 0.2434 0.4283; N 0.2010 0.5017 0.3373; N 0.2284 0.3358 0.3522; C 0.2998 0.5765 0.2568; C 0.2000 0.5747 0.4723; C 0.1739 0.0185 0.3587; C 0.3300 0.0355 0.3719; H 0.4037 0.5729 0.3096; H 0.2716 0.7005 0.2391; H 0.3001 0.5164 0.1573; H 0.2997 0.5642 0.5337; H 0.1229 0.5181 0.5291; H 0.1755 0.7003 0.4595; H 0.1374 0.9985 0.4609; H 0.1399 0.9172 0.2944; H 0.3686 0.0187 0.2704; H 0.3795 0.9451 0.4402; H 0.9694 0.2495 0.3529; H 0.0710 0.2211 0.1385; H 0.5016 0.3016 0.3746; H 0.3940 0.2610 0.5821"}, "gas": {"C4H14N2Si2": {"search": "The learned potential OrbMol-v2 relaxed 16 shaken starts, with any groups turned, and no other isomer tried. DFT relaxed the shape that it has in the crystal's start, and the potential's lowest. They ended within 0.3 kJ/mol.", "dipole_D": 0.59, "symmetry_within_0.3_Å": {"symmetry_number": 1, "is_chiral": true}, "lowest_modes_cm-1": "45 84 122 150 164 260 262 282 352 399 414 443", "structure_Å": "Si -1.178 -0.659 -0.952; Si 0.391 1.417 0.457; N 0.956 -1.420 0.498; N 0.167 -0.286 0.092; C 0.941 -1.573 1.948; C 2.310 -1.316 -0.028; C -1.686 1.107 -1.396; C -1.268 2.026 -0.215; H 1.429 -0.723 2.475; H 1.473 -2.499 2.213; H -0.099 -1.649 2.293; H 2.860 -0.437 0.378; H 2.270 -1.228 -1.123; H 2.869 -2.226 0.236; H -1.134 1.394 -2.308; H -2.757 1.209 -1.632; H -2.002 1.943 0.606; H -1.244 3.088 -0.508; H -0.753 -1.470 -2.136; H -2.253 -1.426 -0.240; H 0.568 1.693 1.917; H 1.563 2.033 -0.250"}}}, "run_times": ["r²SCAN single point on a molecule, to choose its spin, in VASP (22 atoms): 59 s on 16 vCPUs (AMD EPYC).", "rev-vdW-DF2 relaxation of a crystal and its cell in VASP (88 atoms): 338 s on 16 vCPUs (Intel Xeon).", "rev-vdW-DF2 force constants of a crystal by finite differences in VASP, 2 runs (176 atoms): 4,234 to 4,520 s each on 16 vCPUs (Intel Xeon).", "phonons and free energies from the force constants, in Phonopy (88 atoms): 4 s on 4 vCPUs (Intel Xeon).", "single points on a crystal, up to r²SCAN+rVV10, in VASP (88 atoms): 190 s on 16 vCPUs (AMD EPYC).", "single points on a crystal, up to PBE0, in VASP (88 atoms): 986 s on 16 vCPUs (AMD EPYC).", "rev-vdW-DF2 single point on a molecule in its crystal's shape, in VASP (22 atoms): 65 s on 16 vCPUs (AMD EPYC).", "a search of a molecule's shapes, with the learned potential OrbMol-v2 (22 atoms): 34 s on 8 vCPUs (AMD EPYC).", "rev-vdW-DF2 relaxation of a molecule in VASP, 2 runs (22 atoms): 252 to 392 s each on 16 vCPUs (AMD EPYC).", "rev-vdW-DF2 force constants of a molecule by finite differences in VASP, 2 runs (22 atoms): 2,033 to 2,237 s each on 16 vCPUs (AMD EPYC, Intel Xeon).", "single points on a molecule, up to r²SCAN+rVV10, in VASP (22 atoms): 374 s on 16 vCPUs (AMD EPYC).", "single points on a molecule, up to PBE0, in VASP (22 atoms): 223 s on 16 vCPUs (AMD EPYC)."]}